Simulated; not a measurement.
{"formula": "CoAm2(SO4)2(TeO3)2", "space_group": "P-1", "property": "magnetic ground state among collinear orders", "method": {"name": "r²SCAN+U (U = 2.3 eV on Co)", "program": "dft", "known_error": "On oxides and halides with a U in our tests, it told rightly whether a magnet has a net moment or is an antiferromagnet in 158 of 184, missed measured ordered moments by 0.3 μB on average, and gave an order to 10 of 11 that really have none."}, "notes": ["The moments are spins alone, and a site's is that within a sphere whose radius is about 0.4 of its atom's shortest bond.", "A label such as O4 counts that element's sites, in the structure's order.", "The values with spin–orbit coupling rest on a further run, with no atom moved and the spins started along c. All the others leave it out.", "Nearly all the compounds of Am from which the hull is built are copies of like elements' compounds, so a missing competing phase is likelier than usual.", "A partly filled 5f shell has several states in r²SCAN, and a calculation can end in one that is up to 0.1 eV per atom above the lowest, with another gap and another ranking of the magnetic orders. In our tests against measurement, r²SCAN bound trivalent americium too weakly, by about 0.8 eV for each Am atom, and tetravalent by 0.4. So it can make americium divalent where it really isn't.", "The moments on americium are the spins alone, without the orbital moment. In trivalent americium, the usual kind, the orbital moment cancels the spin, so americium may really have no moment.", "r²SCAN puts the filled 5f levels of americium too high and the empty ones too low, so the real gap may be much wider than r²SCAN's, as it was by 1.5 to 2 eV in our tests of three dioxides.", "The ground state's two gaps alone don't show whether spin–orbit coupling has inverted the bands.", "With spin–orbit coupling a gap in r²SCAN+U is usually too narrow, unless the bands are inverted, so it needn't be nearer the real one than the gap without."], "caution": "Some of these results are doubtful; see the notes after them.", "structure": {"cell": {"a": 5.361, "b": 8.034, "c": 8.209, "alpha": 63.97, "beta": 72.89, "gamma": 86.17}, "sites": [["Co", "1a", 0, 0, 0], ["Am", "2i", 0.0868, 0.2523, 0.5152], ["Te", "2i", 0.4824, 0.733, 0.1574], ["S", "2i", 0.2259, 0.7549, 0.7543], ["O", "2i", 0.0791, 0.6009, 0.7616], ["O", "2i", 0.1191, 0.7794, 0.9286], ["O", "2i", 0.1925, 0.9236, 0.5857], ["O", "2i", 0.2536, 0.922, 0.1636], ["O", "2i", 0.2597, 0.5654, 0.3934], ["O", "2i", 0.278, 0.1894, 0.7576], ["O", "2i", 0.5041, 0.7188, 0.7296]], "relaxed_in": "r²SCAN+U (U = 2.3 eV on Co)", "starting_structure": "a guess, made by putting other elements into another crystal's structure, with its cell estimated from like compounds, by learned potentials and a fit to DFT's volumes"}, "values": {"magnetic_order": "ferrimagnetic", "kind_of_order_is_decided_in_this_method": false, "net_moment_μB_per_formula_unit": 9.0, "magnetisation_T": 0.35, "site_moments_μB": {"Co": -2.61, "Am": 5.46, "O4": -0.04, "O6": -0.04}, "with_spin_orbit": {"sizes_of_spin_moments_μB": {"Co": 2.61, "Am": 5.28}, "net_spin_moment_μB_per_formula_unit": 8.69}, "without_it_on_the_same_k_points": {"sizes_of_spin_moments_μB": {"Co": 2.61, "Am": 5.46}, "net_spin_moment_μB_per_formula_unit": 9.0}, "list_of_orders": [{"order": "spins opposed in all of the Am–Co pairs at 3.48 Å, all of the Am–Am pairs at 3.94 Å and all at 4.35 Å", "energy_meV_per_magnetic_atom": -1.5}, {"order": "spins opposed in all of the Am–Co pairs at 3.48 Å, all of the Am–Am pairs at 3.94 Å and none at 4.35 Å", "energy_meV_per_magnetic_atom": -1.1}, {"order": "spins opposed in none of the Am–Co pairs at 3.48 Å and all of the Am–Am pairs at 3.94 Å", "energy_meV_per_magnetic_atom": -0.7}, {"order": "the ground state's order (spins opposed in all of the Am–Co pairs at 3.48 Å and none of the Am–Am pairs at 3.94 Å)", "energy_meV_per_magnetic_atom": -0.6}, {"order": "parallel spins", "energy_meV_per_magnetic_atom": 0}]}, "ground_state": {"method": "r²SCAN+U", "program": "dft", "energy_above_hull_meV_per_atom": 0}, "notes_on_the_results": {"notes": ["By their coarse meshes of k-points, the list's energies can be several meV off.", "The magnetic order is undecided, since the lowest states are too close to rank with confidence. One of them has opposed spins and no net moment, and the values are for another. Spins are opposed in all of the Am–Co pairs at 3.48 Å and in none of the Am–Am pairs at 3.94 Å.", "No state is clearly lower than this one, of those found from 17 collinear starts. The list's distances and energies, per Co or Am atom, are from rougher runs with fewer k-points, on the structure relaxed from parallel spins. With the full k-points, and relaxed only where that promised a gain, this state lies 0.7 meV per Co or Am atom below parallel spins. Relaxing this order promised next to no gain, so its structure is the one to which the parallel start relaxed. The gap depends on the order: in r²SCAN+U and on the same k-points, another state, with opposed spins and no net moment, has a gap that is 0.09 eV wider. The list leaves out further states, from −0.7 up.", "The electrons with a U may settle in several states, and this is the lowest that a search found in this cell."]}}